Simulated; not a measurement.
{"series": "The ions of HfFₙCl, in the gas", "what_changes": "the number of F ligands, n", "about": "These values are gathered from the members' own records, and the series may have further members that aren't given here. A pair of members is compared in the methods that have both. The methods disagree on it if two put it in opposite orders, each by more than any stated margin, and it's otherwise too close to tell if one is within that margin. Signs are counted likewise. A percentage is null where the mean size is within the margin. Agreement between methods doesn't show that they're right.", "quantities": [{"quantity": "the vertical ionisation energy, in eV", "methods_and_checks": ["Single points in PySCF, in a triple-zeta basis with diffuse functions (quadruple zeta for CCSD(T)), on ωB97X-D3(BJ) structures, with a shared spin–orbit shift and, unless the value is vertical, zero-point energy. A member may never have been made. The check that follows covers only the members that are marked as within it. On 24 measured vertical ionisation energies of transition metals' compounds (d⁰ and d¹⁰ halides and oxides, metallocenes and two carbonyls), ωB97M-V is off by a mean of 0.22 eV (2.3%), which passes the limit of 5% that was set beforehand, as do its trends."], "members": [{"member": "HfCl", "note": "The spin–orbit shift, which is only rough for a transition metal's ions, is 0.11 eV for this value. In ωB97M-V, HfCl⁺ at the neutral's structure is a mixture of spins (⟨S²⟩ is 0.46, against 0.00 for a pure singlet), and no energy is corrected for that. Its own record has more doubts.", "ωB97M-V": 7.12, "PBE0-D3(BJ)": 7.05, "r²SCAN-D4": 6.94, "B2GP-PLYP-D3(BJ)": 7.09, "CCSD(T)": 7.19}, {"member": "HfFCl", "note": "In the reference determinant of CCSD(T), HfFCl is a mixture of spins (⟨S²⟩ is 0.48, against 0.00 for a pure singlet), which makes CCSD(T) less sure.", "ωB97M-V": 8.08, "PBE0-D3(BJ)": 7.93, "r²SCAN-D4": 7.92, "B2GP-PLYP-D3(BJ)": 7.95, "CCSD(T)": 8.03}, {"member": "HfF2Cl", "ωB97M-V": 8.23, "PBE0-D3(BJ)": 8.32, "r²SCAN-D4": 8.36, "B2GP-PLYP-D3(BJ)": 8.25, "CCSD(T)": 8.22}, {"member": "HfF3Cl", "ωB97M-V": 12.64, "PBE0-D3(BJ)": 12.55, "r²SCAN-D4": 12.42, "B2GP-PLYP-D3(BJ)": 12.61, "CCSD(T)": 12.66}], "agreement": {"margin": 0.05, "all methods": {"on_each_member's_sign": {"agree": 4, "disagree": 0}, "on_each_pair's_order": {"agree": 6, "disagree": 0}}, "PBE0-D3(BJ) against ωB97M-V": {"on_each_member's_sign": {"agree": 4, "disagree": 0}, "on_each_pair's_order": {"agree": 6, "disagree": 0}, "mean_difference": -0.055, "mean_absolute_difference_as_percent_of_the_mean_size": 1.1, "mean_absolute_difference_in_changes_between_members_as_percent_of_their_mean_size": 4.4}, "r²SCAN-D4 against ωB97M-V": {"on_each_member's_sign": {"agree": 4, "disagree": 0}, "on_each_pair's_order": {"agree": 6, "disagree": 0}, "mean_difference": -0.108, "mean_absolute_difference_as_percent_of_the_mean_size": 1.9, "mean_absolute_difference_in_changes_between_members_as_percent_of_their_mean_size": 6.4}, "B2GP-PLYP-D3(BJ) against ωB97M-V": {"on_each_member's_sign": {"agree": 4, "disagree": 0}, "on_each_pair's_order": {"agree": 6, "disagree": 0}, "mean_difference": -0.0425, "mean_absolute_difference_as_percent_of_the_mean_size": 0.6, "mean_absolute_difference_in_changes_between_members_as_percent_of_their_mean_size": 2.7}, "CCSD(T) against ωB97M-V": {"on_each_member's_sign": {"agree": 4, "disagree": 0}, "on_each_pair's_order": {"agree": 6, "disagree": 0}, "mean_difference": 0.0075, "mean_absolute_difference_as_percent_of_the_mean_size": 0.4, "mean_absolute_difference_in_changes_between_members_as_percent_of_their_mean_size": 2.3}}}, {"quantity": "the adiabatic ionisation energy, in eV", "methods_and_checks": ["Single points in PySCF, in a triple-zeta basis with diffuse functions (quadruple zeta for CCSD(T)), on ωB97X-D3(BJ) structures, with a shared spin–orbit shift and, unless the value is vertical, zero-point energy. A member may never have been made. Each ion has the lowest form that any start reached. Other isomers weren't searched for, and may lie lower. The check that follows covers only the members that are marked as within it. On 23 measured adiabatic ionisation energies of transition metals' compounds (small oxides, carbonyls, Cp compounds and three monofluorides), ωB97M-V is off by a mean of 0.22 eV (2.9%), which passes the limit of 5% that was set beforehand, as do its trends."], "members": [{"member": "HfCl", "note": "The spin–orbit shift, which is only rough for a transition metal's ions, is 0.11 eV for this value. In the reference determinant of B2GP-PLYP-D3(BJ), HfCl is a mixture of spins (⟨S²⟩ is 0.90, against 0.75 for a pure doublet), which makes B2GP-PLYP-D3(BJ) less sure. Its own record has more doubts.", "ωB97M-V": 6.98, "PBE0-D3(BJ)": 6.92, "r²SCAN-D4": 6.83, "B2GP-PLYP-D3(BJ)": 6.97, "CCSD(T)": 7.07}, {"member": "HfFCl", "note": "In the reference determinant of CCSD(T), HfFCl is a mixture of spins (⟨S²⟩ is 0.48, against 0.00 for a pure singlet), which makes CCSD(T) less sure.", "ωB97M-V": 7.66, "PBE0-D3(BJ)": 7.45, "r²SCAN-D4": 7.38, "B2GP-PLYP-D3(BJ)": 7.54, "CCSD(T)": 7.65}, {"member": "HfF2Cl", "ωB97M-V": 7.93, "PBE0-D3(BJ)": 7.95, "r²SCAN-D4": 7.96, "B2GP-PLYP-D3(BJ)": 7.96, "CCSD(T)": 7.96}, {"member": "HfF3Cl", "ωB97M-V": 12.06, "PBE0-D3(BJ)": 12.02, "r²SCAN-D4": 12.04, "B2GP-PLYP-D3(BJ)": 12.03, "CCSD(T)": 12.06}], "agreement": {"margin": 0.05, "all methods": {"on_each_member's_sign": {"agree": 4, "disagree": 0}, "on_each_pair's_order": {"agree": 6, "disagree": 0}}, "PBE0-D3(BJ) against ωB97M-V": {"on_each_member's_sign": {"agree": 4, "disagree": 0}, "on_each_pair's_order": {"agree": 6, "disagree": 0}, "mean_difference": -0.0725, "mean_absolute_difference_as_percent_of_the_mean_size": 1.0, "mean_absolute_difference_in_changes_between_members_as_percent_of_their_mean_size": 4.6}, "r²SCAN-D4 against ωB97M-V": {"on_each_member's_sign": {"agree": 4, "disagree": 0}, "on_each_pair's_order": {"agree": 6, "disagree": 0}, "mean_difference": -0.105, "mean_absolute_difference_as_percent_of_the_mean_size": 1.4, "mean_absolute_difference_in_changes_between_members_as_percent_of_their_mean_size": 6.8}, "B2GP-PLYP-D3(BJ) against ωB97M-V": {"on_each_member's_sign": {"agree": 4, "disagree": 0}, "on_each_pair's_order": {"agree": 6, "disagree": 0}, "mean_difference": -0.0325, "mean_absolute_difference_as_percent_of_the_mean_size": 0.5, "mean_absolute_difference_in_changes_between_members_as_percent_of_their_mean_size": 3.0}, "CCSD(T) against ωB97M-V": {"on_each_member's_sign": {"agree": 4, "disagree": 0}, "on_each_pair's_order": {"agree": 6, "disagree": 0}, "mean_difference": 0.0275, "mean_absolute_difference_as_percent_of_the_mean_size": 0.4, "mean_absolute_difference_in_changes_between_members_as_percent_of_their_mean_size": 2.1}}}, {"quantity": "the adiabatic electron affinity, in eV", "methods_and_checks": ["Single points in PySCF, in a triple-zeta basis with diffuse functions (quadruple zeta for CCSD(T)), on ωB97X-D3(BJ) structures, with a shared spin–orbit shift and, unless the value is vertical, zero-point energy. A member may never have been made. Each ion has the lowest form that any start reached. Other isomers weren't searched for, and may lie lower. The check that follows covers only the members that are marked as within it. On 36 measured adiabatic electron affinities of transition metals' compounds (mostly oxides and carbonyls, with only two halides), ωB97M-V is off by a mean of 0.20 eV (9.8%), which passes the limit of 12% that was set beforehand, as do its trends."], "members": [{"member": "HfCl", "note": "The spin–orbit shift, which is only rough for a transition metal's ions, is 0.14 eV for this value. In the reference determinant of B2GP-PLYP-D3(BJ), HfCl is a mixture of spins (⟨S²⟩ is 0.90, against 0.75 for a pure doublet), which makes B2GP-PLYP-D3(BJ) less sure.", "ωB97M-V": 0.33, "PBE0-D3(BJ)": 0.51, "r²SCAN-D4": 0.6, "B2GP-PLYP-D3(BJ)": 0.36, "CCSD(T)": 0.38}, {"member": "HfFCl", "note": "In the reference determinant of CCSD(T), HfFCl is a mixture of spins (⟨S²⟩ is 0.48, against 0.00 for a pure singlet), which makes CCSD(T) less sure.", "ωB97M-V": 1.11, "PBE0-D3(BJ)": 1.13, "r²SCAN-D4": 1.09, "B2GP-PLYP-D3(BJ)": 1.15, "CCSD(T)": 1.17}, {"member": "HfF2Cl", "ωB97M-V": 1.29, "PBE0-D3(BJ)": 1.17, "r²SCAN-D4": 1.06, "B2GP-PLYP-D3(BJ)": 1.28, "CCSD(T)": 1.38}, {"member": "HfF3Cl", "ωB97M-V": 0.62, "PBE0-D3(BJ)": 0.63, "r²SCAN-D4": 0.65, "B2GP-PLYP-D3(BJ)": 0.62, "CCSD(T)": 0.64}], "agreement": {"margin": 0.05, "all methods": {"on_each_member's_sign": {"agree": 4, "disagree": 0}, "on_each_pair's_order": {"agree": 4, "disagree": 0, "too_close_to_tell": 2}}, "PBE0-D3(BJ) against ωB97M-V": {"on_each_member's_sign": {"agree": 4, "disagree": 0}, "on_each_pair's_order": {"agree": 5, "disagree": 0, "too_close_to_tell": 1}, "mean_difference": 0.0225, "mean_absolute_difference_as_percent_of_the_mean_size": 9.9, "mean_absolute_difference_in_changes_between_members_as_percent_of_their_mean_size": 27.0}, "r²SCAN-D4 against ωB97M-V": {"on_each_member's_sign": {"agree": 4, "disagree": 0}, "on_each_pair's_order": {"agree": 4, "disagree": 0, "too_close_to_tell": 2}, "mean_difference": 0.0125, "mean_absolute_difference_as_percent_of_the_mean_size": 16.4, "mean_absolute_difference_in_changes_between_members_as_percent_of_their_mean_size": 46.0}, "B2GP-PLYP-D3(BJ) against ωB97M-V": {"on_each_member's_sign": {"agree": 4, "disagree": 0}, "on_each_pair's_order": {"agree": 6, "disagree": 0}, "mean_difference": 0.015, "mean_absolute_difference_as_percent_of_the_mean_size": 2.4, "mean_absolute_difference_in_changes_between_members_as_percent_of_their_mean_size": 5.3}, "CCSD(T) against ωB97M-V": {"on_each_member's_sign": {"agree": 4, "disagree": 0}, "on_each_pair's_order": {"agree": 6, "disagree": 0}, "mean_difference": 0.055, "mean_absolute_difference_as_percent_of_the_mean_size": 6.6, "mean_absolute_difference_in_changes_between_members_as_percent_of_their_mean_size": 6.5}}}, {"quantity": "the peak of the total cross section for ionisation by electrons, in Å²", "methods_and_checks": ["The binary-encounter-Bethe (BEB) model, on PySCF's Hartree–Fock orbitals with its threshold moved to DFT's ionisation energy, or on G₀W₀'s levels from ωB97X-D3(BJ). Both have core potentials beyond Ne. On 1 measured peak cross section of a transition metal's compound, BEB on Hartree–Fock's levels is off by 0.30 Å² (2.0%), but that is too few to judge."], "members": [{"member": "HfCl", "note": "In the reference determinant of B2GP-PLYP-D3(BJ), HfCl is a mixture of spins (⟨S²⟩ is 0.90, against 0.75 for a pure doublet), which makes B2GP-PLYP-D3(BJ) less sure.", "BEB on Hartree–Fock's levels": 9.36, "BEB on G₀W₀'s levels": 10.0}, {"member": "HfFCl", "note": "In the reference determinant of CCSD(T), HfFCl is a mixture of spins (⟨S²⟩ is 0.48, against 0.00 for a pure singlet), which makes CCSD(T) less sure.", "BEB on Hartree–Fock's levels": 8.5, "BEB on G₀W₀'s levels": 9.55}, {"member": "HfF2Cl", "BEB on Hartree–Fock's levels": 8.48, "BEB on G₀W₀'s levels": 9.75}, {"member": "HfF3Cl", "BEB on Hartree–Fock's levels": 8.72, "BEB on G₀W₀'s levels": 10.1}], "agreement": {"BEB on G₀W₀'s levels against BEB on Hartree–Fock's levels": {"on_each_member's_sign": {"agree": 4, "disagree": 0}, "on_each_pair's_order": {"agree": 4, "disagree": 2}, "mean_difference": 1.08, "mean_absolute_difference_as_percent_of_the_mean_size": 12.4, "mean_absolute_difference_in_changes_between_members_as_percent_of_their_mean_size": 85.3}}}, {"quantity": "the mean static electronic polarisability, in Å³", "methods_and_checks": ["ωB97M-V without its VV10 term, in PySCF, with all electrons in x2c-TZVPPall and diffuse functions. The polarisability is the electronic part alone, from the dipole in small static fields. The check that follows covers only the members that are marked as within it. On 16 measured polarisabilities (of hydrides, halides, three metallocenes and OsO4), ωB97M-V is off by a mean of 0.31 Å³ (3.6%), which passes the limit of 6% that was set beforehand, as do its trends."], "members": [{"member": "HfCl", "note": "In the reference determinant of B2GP-PLYP-D3(BJ), HfCl is a mixture of spins (⟨S²⟩ is 0.90, against 0.75 for a pure doublet), which makes B2GP-PLYP-D3(BJ) less sure.", "ωB97M-V": 14.1}, {"member": "HfFCl", "note": "In the reference determinant of CCSD(T), HfFCl is a mixture of spins (⟨S²⟩ is 0.48, against 0.00 for a pure singlet), which makes CCSD(T) less sure.", "ωB97M-V": 11.3}, {"member": "HfF2Cl", "ωB97M-V": 8.61}, {"member": "HfF3Cl", "ωB97M-V": 7.26}]}]}